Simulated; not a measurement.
{"formula": "La2GeNbN5", "space_group": "Cmc2_1", "property": "spin–orbit splittings at the band edges", "method": {"name": "r²SCAN with spin–orbit coupling", "program": "dft", "known_error": "In our tests on 11 semiconductors with no atom heavier than tellurium, r²SCAN's split-off energies were typically 5% under the measured ones (in Carrier and Wei, arXiv:cond-mat/0403409), while its gaps are usually too narrow, and its spin splittings have had only one test against measurement (Sakano et al., arXiv:1205.3005)."}, "notes": ["The bands, and so the gap, were made self-consistent with spin–orbit coupling, with no atom moved.", "Coordinates of k are in the reciprocal axes of the conventional cell."], "structure": {"cell": {"a": 3.26, "b": 14.767, "c": 10.364}, "sites": [["La", "4a", 0, 0.1123, 0], ["La", "4a", 0, 0.1254, 0.3846], ["Ge", "4a", 0, 0.4471, 0.2379], ["Nb", "4a", 0, 0.2185, 0.6714], ["N", "4a", 0, 0.0448, 0.6447], ["N", "4a", 0, 0.2873, 0.0415], ["N", "4a", 0, 0.3209, 0.303], ["N", "4a", 0, 0.3438, 0.6887], ["N", "4a", 0, 0.4992, 0.8976]], "relaxed_in": "r²SCAN", "starting_structure": "a calculated one from the Alexandria database"}, "values": {"r²SCAN_gap_without_the_coupling_eV": 0.88, "r²SCAN_gap_with_the_coupling_eV": 0.88, "valence_top_at": "near k = (0.11, 0, 0)", "conduction_bottom_at": "zone-boundary point k = (0, 1, 0)", "valence_spin_splitting_meV": 8, "conduction_spin_splitting_meV": 0, "conduction_spin_splitting_coefficient_α_eV_Å": "under 0.05"}, "ground_state": {"method": "r²SCAN", "program": "dft", "energy_above_hull_meV_per_atom": 67, "magnetic_order": "none"}, "notes_on_the_results": {"notes": ["Without the coupling, neither edge is a threefold level that lies clear of the other bands, so no split-off energy is given.", "Spins at the valence edge: the band's two branches lie 8.0 meV apart. The edge is a valley away from the k-points at which time reversal makes them meet, so it has no linear coefficient. Of such points the band comes nearest to the edge at Γ, 18 meV lower, near which its branches part by 2αk, with α of 0.06 eV Å along [0 1 0] and next to nothing across it.", "Spins at the conduction edge: the band's two branches lie within 1 meV of each other. Near the zone-boundary point k = (0, 1, 0) they have no splitting that is linear in k, or one with a coefficient under 0.05 eV Å. The fit gives about 0.039, which is too small to be resolved here.", "The remaining notes are on the crystal's structure and ground state.", "At its size, the gap in r²SCAN is typically 20 to 40% too narrow, by our tests, and can be under half the real one."]}, "run_times": {"this_property": ["r²SCAN+SOC single point with band energies (18 atoms, 81 k-points, with a search for the band edges over many further k-points): 64 s on 16 vCPUs (AMD EPYC)."]}}